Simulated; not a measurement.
{"formula": "LiCa2LaSe4", "space_group": "P2/m", "property": "refractive index and optical absorption", "method": {"name": "r²SCAN+rVV10 by independent particles, moved to HSE06's gap, without excitons, local fields, phonons or spin–orbit coupling", "program": "dft", "known_error": "In our tests on 54 crystals with direct gaps over 1.2 eV, it missed the refractive index measured below the gap by 3% on average, while Abbe numbers were about a quarter too high, and absorption near the edge was often only half the measured."}, "notes": ["r²SCAN+rVV10 misplaces the f levels of La, so the transitions from or to them are unreliable.", "The onsets share the error of HSE06's gap. In our tests on 150 semiconductors to which it gave 1 to 4 eV, HSE06 missed the measured gap by 0.3 eV on average, and was up to about 1 eV too narrow in ionic ones.", "The remaining notes are on the crystal's structure and ground state.", "The gap in r²SCAN+rVV10 is typically 20 to 30% too narrow, by our tests."], "caution": "Some of these results are doubtful; see the notes after them.", "values": {"refractive_index_at_long_wavelengths": 2.36, "electronic_permittivity": 5.58, "refractive_index_at_589_nm": 2.52, "refractive_index_at_589_nm_by_polarisation": {"at 44° from a": 2.49, "along b": 2.51, "at 25° from c": 2.56}, "birefringence_at_long_wavelengths": 0.064, "birefringence_at_589_nm": 0.073, "abbe_number": null, "onset_of_direct_absorption_at_1_per_μm_eV": 3.11, "onset_above_band_gap_eV": 1.0, "onset_of_direct_absorption_at_10_per_μm_eV": 3.44, "direct_absorption_at_589_nm_per_μm": 0, "efficiency_of_an_ideal_solar_cell_0.5_μm_thick_by_direct_absorption_percent": 3.2}, "structure": {"cell": {"a": 7.152, "b": 4.234, "c": 7.26, "beta": 108.87}, "sites": [["Li", "1a", 0, 0, 0], ["Ca", "1f", 0, 0.5, 0.5], ["Ca", "1g", 0.5, 0, 0.5], ["La", "1e", 0.5, 0.5, 0], ["Se", "2m", 0.243, 0, 0.7495], ["Se", "2n", 0.2492, 0.5, 0.252]], "relaxed_in": "r²SCAN+rVV10", "starting_structure": "a calculated one from the Alexandria database"}, "ground_state": {"method": "r²SCAN+rVV10", "program": "dft", "energy_above_hull_meV_per_atom": 42, "magnetic_order": "none"}, "notes_on_the_results": {"notes": ["Every transition is moved up by 0.40 eV, which makes the least direct gap 2.11 eV, as in HSE06. That is also its band gap.", "The transition across r²SCAN+rVV10's least direct gap, at Γ, is forbidden or nearly so: its Kane energy 2|p|²/m is under 0.01 eV. The first transition at that point whose mean Kane energy is 1 eV or more lies 1.07 eV higher.", "Direct absorption that is under 1 per μm, but can still matter in a thick piece, begins at the least direct gap of 2.11 eV.", "Some polarisation reaches 1 per μm at 3.09 eV, and at 3.33 eV all of them do, a spread of 0.24 eV. The first polarisation lies at 51° from a and the last at 33° from c, 89° apart.", "Up to 9 eV, the mean ε₂, smoothed by 0.1 eV, has peaks of 6.4 at 4.7 eV and 8.9 at 6.4 eV.", "The mean index rises by 0.1421 from 656 to 486 nm, for an Abbe number of 10.7, which doesn't count, since the crystal absorbs at or near those wavelengths.", "Sunlight (AM1.5G) offers 12.2 mA/cm² above the band gap of 2.11 eV, of which a film 500 nm thick on a mirror, with no reflection at its front, absorbs 2.0. With only the radiative loss of a perfect absorber with that gap, a film's efficiency would be 3.2%.", "Spin–orbit coupling, which is left out, narrows the band gap by 0.10 eV, and may move the onsets by as much. The absorption at 589 nm could then be much stronger."]}, "run_times": {"this_property": ["HSE06 single point with band energies (8 atoms, 48 k-points, bands at 2 k-points): 26 s on 16 vCPUs (Intel Xeon).", "r²SCAN+rVV10 single point with independent-particle optics (8 atoms, 80 k-points, 110 bands, k·p interpolation between the k-points): 1.7 min on 4 vCPUs (Intel Xeon).", "r²SCAN+rVV10 single point with independent-particle optics (8 atoms, 80 k-points, 1 k-point for the optics, 37 empty bands): 40 s on 4 vCPUs (Intel Xeon).", "Together these used 16 vCPU-minutes."]}}